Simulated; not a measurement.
{"title": "Selective deposition: MoO₂Cl₂ [dichlorodioxomolybdenum] on a layer of the inhibitor ethanedithiol [1,2-ethanedithiol] on bare TiN(100)", "layer": {"each_molecule_binds_by": "ethanedithiol → C₂H₅S₂* + ½ H₂", "molecules_in_the_full_cell": 6, "molecules_per_nm2": 3.4, "note": "The layer is taken as given here, whether or not it would form and last at a process's temperature."}, "notation": "A star marks what is bound to the surface, and an inhibitor's group is written as its formula in square brackets.", "series": [{"series": "Selective deposition: MoO₂Cl₂ [dichlorodioxomolybdenum] on a layer of ethanedithiol [1,2-ethanedithiol] on each surface", "what_changes": "the surface"}, {"series": "Selective deposition: each precursor on a layer of ethanedithiol [1,2-ethanedithiol] on bare TiN(100)", "what_changes": "the precursor"}, {"series": "Selective deposition: MoO₂Cl₂ [dichlorodioxomolybdenum] on a layer of each inhibitor on bare TiN(100)", "what_changes": "the inhibitor"}], "method": {"slab": "The slab was cut from the bulk crystal, with 4 atomic layers. The lowest 2 are held at the bulk's places. Its pattern was then repeated in a wider cell. Learned potentials proposed the layer's packing. For this record DFT relaxed all but the 80 held atoms of the slab's 214 (Ti₈₀C₁₂H₃₀N₈₀S₁₂), in a periodic cell of 13.36 by 13.36 Å at 90° (1.78 nm²) that is 27.5 Å high. Those atoms and that height are the full layer's.", "dft": "Plane-wave PAW DFT, with a cutoff of 540 eV (around which the plane waves fade out), a 2×2 mesh of k-points shifted from Γ by 0.5 and 0.5 of a step, Gaussian smearing of 0.2 eV and a dipole correction. Each gas is one molecule in a box, at the same cutoff. Structures were converged on r²SCAN+rVV10's own forces, to 0.05 eV/Å, or at worst 0.1, unless a doubt says otherwise, by our optimiser, in which a learned potential only chooses the next point. Each energy is then a single point with a search for lower electronic states, magnetic ones included. The values in optB88-vdW and rev-vdW-DF2 are such single points on r²SCAN+rVV10's structures, and not those methods' own minima or saddles. The values on a finer k-mesh are single points on the same structures.", "search": "The structures were proposed by the potential PET-MAD (PET-MAD-S 1.6, learned from r²SCAN without spin), with D3(BJ) added. For binding, the whole precursor was dropped on the layer from up to 26 starts, and the lowest were briefly annealed with the layer. A reaction's own start counts as bound too, unless the potential's way in to it has a hump that would hinder it. A lower start behind such a hump is noted, or listed as a reaction if it binds by over 1.8 eV. Each search's energies count from the lowest, in DFT, of a few forms of the layer alone, among them any lower one that it had itself made. These reactions were searched, unless a note says otherwise: the sort that is fastest on the clean face and up to two others, at the roomiest places that the layer leaves, and the likeliest of a few sorts of attack on the inhibitor. For each, the precursor was lowered into the layer from up to 26 starts, held with its bonds half made, and annealed. The lowest structures were climbed to saddles, or scanned along those bonds. Where the top was low, the precursor was also drawn back out by stages, to look for a higher point on its way in. DFT then converged the best path's top and its products, but didn't follow the path between them. A saddle has a negative curvature in DFT along the reacting bonds, and may have soft unstable motions besides. Where none was reached, the top is a structure that springs held, without the springs' energy, which can lie above or below the true saddle. Where the way in has a top too, the values are for the one whose free energy at 500 K is estimated to be higher, and each rate takes whichever is higher by its own method and temperature. A second learned potential also annealed some of the best structures, and its structure is used where DFT found that clearly lower. A lower pose or path, or another reaction altogether, may exist.", "warnings": "The optimiser's points go through the program's interface for dynamics, which can warn of a trajectory's energy whenever the search jumps to an unrelated structure. A real change of electronic state at a given structure shows against its single point, and is then listed as a doubt.", "states": "All of these are r²SCAN+rVV10's, unless a key names another method. An atom's number is its place in the cell, and a bonded neighbour is any atom within about 1.3 times the sum of the covalent radii, which at a saddle can be a mere contact. Energies count from the surface before the step, with any arriving gas far away. Atoms' moments are Hirshfeld's. The dipole is the whole cell's, and is positive where its positive end is on top. The room above a site is the mean distance to the inhibitors' nearest heavy atom from points 1.5, 3 and 4.5 Å above it, each counted up to 6 Å. Positions are those of the precursor and the atoms that hold it, with the vacuum along +z.", "rates": "Rates are by transition-state theory, from each named method's energies on r²SCAN+rVV10's structures, with a value for each temperature. The spread is the range of the methods' logarithms. rev-vdW-DF2 and optB88-vdW are close kin, so their agreement shows little. Gases are ideal, with their translation, rigid rotation, symmetry number and spin. Vibrations from the clean face are r²SCAN+rVV10's harmonic ones for the same sort of state without the inhibitor, so they leave out any entropy that crowding takes. Estimated vibrations come from a rule of ours, which turns a gas's rigid motions into soft vibrations and is fitted to calculated ones, so their prefactors are only typical ones. On 919 calculated states, most of them outside that fit, it misses the free energy's thermal part by 12% on average (about 13-fold in a rate at 280 °C), and by far more with bulky ligands, so it's shifted to match a like calculated state where there is one. Every site is taken to cover 0.2 nm², to match the calculated one, to ignore its neighbours and to trap each molecule that strikes it while it's empty. Desorption follows from that by detailed balance. “At once” marks a constant over kT/h, about 10¹³ s⁻¹, where this theory fails and no spread is given. A reaction's rate is how fast an unreacted site is converted for good, if that were its only reaction. A product can fall back until its by-product leaves, or until a further step uses it up, which is assumed to take a second. Only the time that a site spends unreacted is counted, so a rate can exceed that step's. The rate includes the wait for a molecule, so it can't exceed the collisions, and methods that all reach that limit may still differ on the barrier. Tunnelling, other conformers and a weakly bound molecule's free gliding are left out, so the spread isn't the whole error. These are single steps on an ideal face, and not rates of growth."}, "known_errors": ["This method's transition states missed our check against measurements: r²SCAN+rVV10 put 18 of 19, mostly of small molecules on silicon and metals, lower against the gas than experiments do, and was off by 0.38 eV on average (76% of their mean size, or 3.7 decades in a rate at 250 °C), and rev-vdW-DF2 by 0.30 eV (59%). A second check judged r²SCAN+rVV10's mean errors by pass marks that we fixed beforehand. Its measurements are mostly of small molecules, and its desorptions mostly of weakly bound ones, near 200 K. The 55 free-energy barriers to desorption from metals were 22% off, mostly too high, which passes, but is no better than guessing one value for all (rev-vdW-DF2 was 30% off, mostly too low, and misses). Without Au and Ag r²SCAN+rVV10's error is 32%, which would miss. The 31 on bare oxides and graphite were 18% off, which passes (rev-vdW-DF2 was 29% off, and misses). The 20 prefactors of desorption were 1.5 decades off, mostly too high, which only just passes, but is no better than guessing one value for all. The 16 free-energy barriers to a first reaction on metals were 26% off, mostly too low, which misses (rev-vdW-DF2 was 26% off, mostly too low, and misses). The 14 free-energy barriers to a layer's decomposition on metals were 51% off, mostly too high, which misses, and is no better than guessing one value for all (rev-vdW-DF2 was 50% off, and misses). The worst was four times too high, in a perfect layer that left its fragments no free site, and 3 more layers gave no value. The 10 chances that a precursor reacts at a collision were 4.2 decades off, too high in 8, which misses, and is no better than guessing one value for all (rev-vdW-DF2 was 4.0 decades off, too high in 8, and misses). About half of those references are our estimates from the dose that saturates a face, whereas the calculation is for its best site. The 12 chances that H₂ or CH₄ reacts at a collision with a metal were 1.6 decades off, too high in 12, which passes (rev-vdW-DF2 was 1.0 decades off, too high in 10, and passes). The 43 full layers' densities were 27% off, which misses. On metals the outcome was right for 42 of 43 molecules that react on heating, and 18 of 27 that leave whole, which misses. Another 5 of its slowest cases hadn't ended. No rate was checked for a precursor of Mo, Ru or Hf, on a native oxide, or for any precursor on a layer.", "The layer is one packing in a small periodic cell, on an ideal slab, and a missing molecule repeats in every cell. A real layer has a range of gaps, and boundaries and dirt, and can spread aside to make room. A co-reactant can also change it, as by hydrolysing a silane's remaining ligands. So these numbers don't say whether a real film grows. No barrier in a layer has been checked against a measurement.", "Forty cases on layers were searched again, from another seed and with twice the effort. In r²SCAN+rVV10, 76 bound states moved by 0.06 eV on average (5% of the binding), and three were lower by 0.2 to 0.9 eV. 126 reactions' tops moved by 0.15 eV (13% of their mean distance from the gas's level): 12 were lower by 0.2 to 1.3 eV, and 14 higher by 0.2 to 1.0. So the fastest rate at 250 °C moved over a hundredfold on 17 of 75 faces. Both searches share their potentials and their rules for sites, and can miss the same path.", "Outside the rates, energies are electronic ones, extrapolated to no smearing, with no zero-point, thermal or entropy terms and no spin–orbit coupling. They hold for this slab and coverage, and the slab's size wasn't varied for this case.", "These are calculated steps on ideal slabs, and no forecast of whether or where a film grows, even where the methods agree. A rule that we built on such steps called 22 of 50 published cases of selective deposition rightly (44%), where always saying “no selectivity” gets 25."], "on_the_full_layer": {"the_layer_alone": {"room_above_the_roomiest_site_Å": 2.5, "work_function_eV": 3.18, "dipole_e_Å": -0.68}, "binding": {"doubts": ["Some of these results are doubtful; see the notes after them."], "value": {"quantity": "adsorption energy of the whole precursor, which is negative where it binds", "eV": {"r²SCAN+rVV10": -2.28, "optB88-vdW": -1.96, "rev-vdW-DF2": -1.7, "r²SCAN+rVV10 on a finer k-mesh": -2.28}, "agreement": "The slab's 3 methods with dispersion agree on the sign, and span 0.58 eV, or 25% of r²SCAN+rVV10's value."}, "held_by": "bonding of its O to the face's Ti, bonding of its Mo to an inhibitor's S and hydrogen bonding of its O to an inhibitor's H", "shortest_distances_Å": {"its Mo to an inhibitor's S": 2.49, "its O to the face's Ti": 1.8}, "height_of_its_Mo_above_the_undisturbed_layer's_highest_heavy_atom_Å": 0.0, "bader_charge_of_the_bound_molecule_e": -0.85, "notes_on_the_results": {"doubts": ["The search met a form of the layer that lies 0.44 eV below the one that it was given, and its energies count from that.", "The search moved inhibitors by up to 1.8 Å across the face, and the energies include that. No barrier to those moves was calculated, so the layer may block more than this shows."]}}, "reactions": [{"sort": "scission of its Mo–Cl bond", "equation": "MoO₂Cl₂ → MoO₂Cl* + Cl*"}, {"sort": "an attack at the inhibitor's own S–H", "equation": "[C₂H₄S₂]H* + MoO₂Cl₂ → [C₂H₄S₂]MoO₂Cl* + HCl", "outcome": "DFT converged a saddle.", "doubts": ["Some of these results are doubtful; see the notes after them."], "values": [{"quantity": "energy of the saddle, from the layer and the gas apart", "eV": {"r²SCAN+rVV10": -1.45, "optB88-vdW": -1.09, "rev-vdW-DF2": -0.91, "r²SCAN+rVV10 on a finer k-mesh": -1.45}, "agreement": "The slab's 3 methods with dispersion agree on the sign, and span 0.54 eV, or 37% of r²SCAN+rVV10's value."}, {"quantity": "barrier, from the bound precursor to the saddle", "eV": {"r²SCAN+rVV10": 0.83, "optB88-vdW": 0.87, "rev-vdW-DF2": 0.79, "r²SCAN+rVV10 on a finer k-mesh": 0.83}, "agreement": "The slab's 3 methods with dispersion span 0.08 eV, or 10% of r²SCAN+rVV10's value."}, {"quantity": "reaction energy with its last product in the gas, from the layer and the gas apart", "eV": {"r²SCAN+rVV10": -0.53, "optB88-vdW": -0.3, "rev-vdW-DF2": -0.1, "r²SCAN+rVV10 on a finer k-mesh": -0.53}, "agreement": "The slab's 3 methods with dispersion agree on the sign, and span 0.43 eV, or 81% of r²SCAN+rVV10's value."}], "states": [{"state": "the reaction's top", "energy_eV": -1.45, "lengths_Å": {"H187–Cl218": 1.43, "Mo215–S182": 2.5, "S182–H187": 1.81, "Mo215–Cl218": 2.98}, "height_of_its_Mo_above_the_undisturbed_layer's_highest_heavy_atom_Å": -0.2, "bonded_neighbours_Å": {"S182": "C181 1.83, Mo215 2.50, Ti122 2.56", "H187": "Cl218 1.43", "Mo215": "O216 1.68, O217 1.83, Cl219 2.41, Cl218 2.98, S182 2.50, S170 2.62", "Cl218": "H187 1.43, Mo215 2.98"}, "bader_charges_e": {"S182": -0.5, "H187": 0.35, "Mo215": 2.2, "Cl218": -0.48}, "moments_muB": {"cell": 0.89, "S182": 0.03, "H187": 0.01, "Mo215": 0.73, "Cl218": 0.01}, "work_function_eV": 3.84, "dipole_e_Å": -1.34}, {"state": "the surface without what leaves", "energy_eV": -0.53, "lengths_Å": {"Mo215–S182": 2.38}, "height_of_its_Mo_above_the_undisturbed_layer's_highest_heavy_atom_Å": -0.2, "bonded_neighbours_Å": {"S182": "C181 1.83, Mo215 2.38, Ti122 2.56", "Mo215": "O216 1.69, O217 1.87, Cl219 2.35, S182 2.38, S170 2.92"}, "bader_charges_e": {"S182": -0.48, "Mo215": 2.09}, "moments_muB": {"cell": 1.37, "S182": 0.06, "Mo215": 0.95}, "work_function_eV": 3.64, "dipole_e_Å": -1.14}], "positions_Å": {"the reaction's top": "Ti122 2.65 1.35 12.31; Ti138 5.35 2.68 12.52; S170 5.28 -0.53 14.73; C181 1.16 2.12 15.68; S182 2.56 1.26 14.87; H187 2.74 0.07 16.22; Mo215 4.78 1.76 15.90; O216 4.15 2.73 17.12; O217 5.30 2.68 14.41; Cl218 3.25 -0.23 17.52; Cl219 6.96 1.44 16.88"}, "notes_on_the_results": {"doubts": ["Its saddle wasn't followed down to the reactants and the products.", "Its own way in had a hump, which isn't counted, since in the learned potential another pose gets to the face more easily. No path between the two was searched.", "In the learned potential its products didn't keep the equation's bonds while they lay together on the surface, so only their energy apart is given.", "The search met a form of the layer that lies 0.44 eV below the one that it was given, and its energies count from that."]}}], "rates": {"celsius": [250, 400, 550], "gas_pressure_Pa": 10, "log10_collisions_with_a_site_per_second": [4.2, 4.2, 4.1], "the_whole_molecule": {"vibrations": "estimated", "entropy_of_adsorption_J_per_mol_K_at_400_C_and_1_bar": -214, "desorption": {"log10_prefactor_per_second_at_400_C": 19.1, "arrhenius_activation_energy_eV_at_400_C": {"r²SCAN+rVV10": 2.2, "rev-vdW-DF2": 1.63, "optB88-vdW": 1.89}, "log10_rate_constant_per_second": {"r²SCAN+rVV10": [-2.2, 2.6, 5.6], "rev-vdW-DF2": [3.4, 6.9, 9.1], "optB88-vdW": [0.9, 5.0, 7.6], "spread": [5.6, 4.3, 3.5]}}, "log10_share_of_sites_taken_if_it_did_not_react": {"r²SCAN+rVV10": [0.0, 0.0, -1.5], "rev-vdW-DF2": [-0.1, -2.8, -5.0], "optB88-vdW": [0.0, -0.9, -3.4], "spread": [0.1, 2.8, 3.5]}}, "reactions": [{"equation": "MoO₂Cl₂ → MoO₂Cl* + Cl*"}, {"equation": "[C₂H₄S₂]H* + MoO₂Cl₂ → [C₂H₄S₂]MoO₂Cl* + HCl, where the inhibitor's group is in square brackets", "vibrations": "estimated", "over_its_transition_state_from_the_bound_molecule": {"log10_prefactor_per_second_at_400_C": 13.2, "arrhenius_activation_energy_eV_at_400_C": {"r²SCAN+rVV10": 0.83, "rev-vdW-DF2": 0.79, "optB88-vdW": 0.87}, "log10_rate_constant_per_second": {"r²SCAN+rVV10": [5.2, 7.0, 8.1], "rev-vdW-DF2": [5.6, 7.3, 8.4], "optB88-vdW": [4.8, 6.7, 7.9], "spread": [0.8, 0.6, 0.5]}}, "log10_chance_that_a_colliding_molecule_reacts_before_it_leaves": {"r²SCAN+rVV10": [0.0, 0.0, 0.0], "rev-vdW-DF2": [-0.8, -1.1, -1.4], "optB88-vdW": [0.0, -0.1, -0.4], "spread": [0.8, 1.1, 1.4]}, "log10_rate_per_site_per_second_if_it_were_the_only_reaction": {"r²SCAN+rVV10": [1.3, 4.1, 4.1], "rev-vdW-DF2": [2.7, 3.1, 2.7], "optB88-vdW": [2.2, 4.0, 3.7], "spread": [1.4, 1.0, 1.4]}}]}}, "on_the_layer_with_one_molecule_missing": {"the_layer_alone": {"room_above_the_roomiest_site_Å": 3.5, "work_function_eV": 3.16, "dipole_e_Å": -0.66}, "binding": {"value": {"quantity": "adsorption energy of the whole precursor, which is negative where it binds", "eV": {"r²SCAN+rVV10": -3.37, "optB88-vdW": -2.85, "rev-vdW-DF2": -2.56, "r²SCAN+rVV10 on a finer k-mesh": -3.37}, "agreement": "The slab's 3 methods with dispersion agree on the sign, and span 0.81 eV, or 24% of r²SCAN+rVV10's value."}, "held_by": "bonding of its O to the face's Ti, bonding of its Mo to an inhibitor's S and bonding of its Cl to the face's Ti", "shortest_distances_Å": {"its Mo to an inhibitor's S": 2.55, "its O to the face's Ti": 1.92}, "height_of_its_Mo_above_the_undisturbed_layer's_highest_heavy_atom_Å": -0.8, "bader_charge_of_the_bound_molecule_e": -1.35, "notes_on_the_results": {"doubts": ["The search met a form of the layer that lies 0.24 eV below the one that it was given, and its energies count from that."]}}, "reactions": [{"sort": "scission of its Mo–Cl bond", "equation": "MoO₂Cl₂ → MoO₂Cl* + Cl*", "outcome": "DFT converged a saddle. On the way in between the inhibitors, the potential found no hump that lay above both its own top of the reaction and a level 1.1 eV under the gas.", "doubts": ["Some of these results are doubtful; see the notes after them."], "values": [{"quantity": "energy of the saddle, from the layer and the gas apart", "eV": {"r²SCAN+rVV10": -2.38, "optB88-vdW": -2.13, "rev-vdW-DF2": -1.84, "r²SCAN+rVV10 on a finer k-mesh": -2.39}, "agreement": "The slab's 3 methods with dispersion agree on the sign, and span 0.54 eV, or 23% of r²SCAN+rVV10's value."}, {"quantity": "barrier, from the bound precursor to the saddle", "eV": {"r²SCAN+rVV10": 0.99, "optB88-vdW": 0.72, "rev-vdW-DF2": 0.72, "r²SCAN+rVV10 on a finer k-mesh": 0.98}, "agreement": "The slab's 3 methods with dispersion span 0.27 eV, or 27% of r²SCAN+rVV10's value."}, {"quantity": "that top less the same reaction's on the clean face, each from its own reactants apart, in its own cell and at its own best site, which needn't be the same one", "eV": {"r²SCAN+rVV10": 1.57, "optB88-vdW": 1.35, "rev-vdW-DF2": 1.41}, "agreement": "The slab's 3 methods with dispersion agree on the sign, and span 0.22 eV, or 14% of r²SCAN+rVV10's value."}, {"quantity": "reaction energy with all the products on the surface, from the layer and the gas apart", "eV": {"r²SCAN+rVV10": -3.71, "optB88-vdW": -3.34, "rev-vdW-DF2": -3.07, "r²SCAN+rVV10 on a finer k-mesh": -3.71}, "agreement": "The slab's 3 methods with dispersion agree on the sign, and span 0.64 eV, or 17% of r²SCAN+rVV10's value."}], "states": [{"state": "the reaction's top", "energy_eV": -2.38, "lengths_Å": {"Mo206–Cl209": 2.8, "Cl209–Ti127": 2.67}, "height_of_its_Mo_above_the_undisturbed_layer's_highest_heavy_atom_Å": -0.6, "bonded_neighbours_Å": {"Ti127": "N150 2.08, N149 2.11, N107 2.12, N145 2.12, N144 2.18, Cl209 2.67", "Mo206": "O208 1.68, O207 1.81, Cl210 2.34, Cl209 2.80, S188 2.52", "Cl209": "Ti127 2.67, Mo206 2.80"}, "bader_charges_e": {"Ti127": 1.93, "Mo206": 2.18, "Cl209": -0.7}, "moments_muB": {"cell": 0.94, "Ti127": 0.01, "Mo206": 0.73, "Cl209": 0.02}, "work_function_eV": 3.58, "dipole_e_Å": -1.09}, {"state": "the products on the surface", "energy_eV": -3.71, "lengths_Å": {"Mo206–Cl209": 4.46, "Cl209–Ti127": 2.34}, "height_of_its_Mo_above_the_undisturbed_layer's_highest_heavy_atom_Å": -0.8, "bonded_neighbours_Å": {"Ti127": "N150 2.10, N145 2.12, N149 2.13, N144 2.14, N107 2.18, Cl209 2.34", "Mo206": "O208 1.67, O207 1.88, S197 2.43, S188 2.49, Cl210 2.46", "Cl209": "Ti127 2.34"}, "bader_charges_e": {"Ti127": 1.97, "Mo206": 2.14, "Cl209": -0.64}, "moments_muB": {"cell": 0.76, "Ti127": 0.0, "Mo206": 0.63, "Cl209": 0.0}, "work_function_eV": 3.42, "dipole_e_Å": -0.92}], "positions_Å": {"the reaction's top": "N107 9.36 1.33 10.28; Ti121 13.37 0.05 12.28; Ti127 9.41 1.29 12.40; Ti132 10.71 -1.41 12.44; N144 7.34 2.00 12.36; N145 10.04 3.32 12.38; N149 8.69 -0.69 12.33; N150 11.38 0.65 12.30; S188 14.15 -2.09 14.95; Mo206 12.00 -0.85 15.43; O207 10.86 -1.73 14.34; O208 11.93 -1.11 17.09; Cl209 10.02 1.08 15.00; Cl210 13.29 1.00 14.83"}, "notes_on_the_results": {"doubts": ["Its saddle wasn't followed down to the reactants and the products.", "The search met a form of the layer that lies 0.24 eV below the one that it was given, and its energies count from that.", "Bonds that the equation doesn't show have changed in the products on the surface (Ti128–S197 parted), and its energy includes that."]}}, {"sort": "the reaction of a pose as DFT relaxed it", "equation": "MoO₂Cl₂ → its products* (Mo–Cl parted)", "outcome": "A pose that the learned potential had reached from the gas, with springs keeping the precursor whole, reacted as DFT relaxed it. No barrier before that pose was searched for.", "values": [{"quantity": "reaction energy with all the products on the surface, from the layer and the gas apart", "eV": {"r²SCAN+rVV10": -3.1, "optB88-vdW": -2.81, "rev-vdW-DF2": -2.53, "r²SCAN+rVV10 on a finer k-mesh": -3.12}, "agreement": "The slab's 3 methods with dispersion agree on the sign, and span 0.57 eV, or 18% of r²SCAN+rVV10's value."}], "states": [{"state": "the products on the surface", "energy_eV": -3.1, "height_of_its_Mo_above_the_undisturbed_layer's_highest_heavy_atom_Å": -0.9, "bonded_neighbours_Å": {"Mo206": "O208 1.78, O207 1.80, S188 2.33, Cl209 2.34, Cl210 2.96"}, "bader_charges_e": {"Mo206": 2.03}, "moments_muB": {"cell": 0.38, "Mo206": 0.32}, "work_function_eV": 3.65, "dipole_e_Å": -1.15}], "notes_on_the_results": {"doubts": ["The search met a form of the layer that lies 0.24 eV below the one that it was given, and its energies count from that."]}}], "not_searched": ["No further reaction was searched, since in the learned potential the precursor reacts freely with the face itself."], "note_on_the_rates": "The bound precursor hardly leaves at these temperatures, so its metal is taken up however slowly it then reacts.", "rates": {"celsius": [250, 400, 550], "gas_pressure_Pa": 10, "log10_collisions_with_a_site_per_second": [4.2, 4.2, 4.1], "the_whole_molecule": {"vibrations": "estimated", "entropy_of_adsorption_J_per_mol_K_at_400_C_and_1_bar": -214, "desorption": {"log10_prefactor_per_second_at_400_C": 19.1, "arrhenius_activation_energy_eV_at_400_C": {"r²SCAN+rVV10": 3.29, "rev-vdW-DF2": 2.49, "optB88-vdW": 2.78}, "log10_rate_constant_per_second": {"r²SCAN+rVV10": [-12.7, -5.6, -1.1], "rev-vdW-DF2": [-4.9, 0.5, 3.9], "optB88-vdW": [-7.7, -1.7, 2.1], "spread": [7.8, 6.1, 5.0]}}, "log10_share_of_sites_taken_if_it_did_not_react": {"r²SCAN+rVV10": [0.0, 0.0, 0.0], "rev-vdW-DF2": [0.0, 0.0, -0.2], "optB88-vdW": [0.0, 0.0, 0.0], "spread": [0.0, 0.0, 0.2]}}, "reactions": [{"equation": "MoO₂Cl₂ → MoO₂Cl* + Cl*", "note": "By r²SCAN+rVV10 at 400 °C its product mostly falls back, so its rate rests on the assumed further step, and would be higher if that is quicker.", "vibrations": "from the clean face and estimated", "over_its_transition_state_from_the_bound_molecule": {"log10_prefactor_per_second_at_400_C": 13.2, "arrhenius_activation_energy_eV_at_400_C": {"r²SCAN+rVV10": 1.04, "rev-vdW-DF2": 0.78, "optB88-vdW": 0.78}, "log10_rate_constant_per_second": {"r²SCAN+rVV10": [3.2, 5.4, 6.8], "rev-vdW-DF2": [5.7, 7.4, 8.4], "optB88-vdW": [5.7, 7.4, 8.4], "spread": [2.5, 2.0, 1.6]}}, "log10_reverse_rate_constant_per_second": {"r²SCAN+rVV10": [-0.7, 2.2, 4.0], "rev-vdW-DF2": [0.3, 3.0, 4.6], "optB88-vdW": [0.5, 3.1, 4.7], "spread": [1.2, 0.9, 0.7]}, "log10_rate_of_first_reaching_its_product_per_site_per_second": {"r²SCAN+rVV10": [3.1, 4.1, 4.1], "rev-vdW-DF2": [4.2, 4.2, 4.1], "optB88-vdW": [4.2, 4.2, 4.1], "spread": [1.1, 0.1, 0.0]}, "log10_rate_per_site_per_second_if_it_were_the_only_reaction": {"r²SCAN+rVV10": [3.1, 3.2, 2.8], "rev-vdW-DF2": [4.2, 4.0, 3.5], "optB88-vdW": [4.2, 3.9, 3.6], "spread": [1.1, 0.8, 0.8]}}, {"equation": "MoO₂Cl₂ → its products* (Mo–Cl parted)", "note": "No barrier was found on the path to its product. By r²SCAN+rVV10 at 250 °C its product mostly falls back, so its rate rests on the assumed further step, and would be higher if that is quicker.", "vibrations": "estimated", "log10_rate_per_site_per_second_if_it_were_the_only_reaction": {"r²SCAN+rVV10": [-2.0, -1.4, -0.9], "rev-vdW-DF2": [0.2, 0.4, 0.3], "optB88-vdW": [0.1, 0.3, 0.4], "spread": [2.2, 1.8, 1.3]}}]}}, "run_times": ["annealing of the layer with the learned potential PET-MAD and D3(BJ), 2 runs (205 to 214 atoms): 742 to 1,676 s each on 16 vCPUs (Intel Xeon).", "search for the precursor's poses on the layer with the learned potential PET-MAD and D3(BJ), 2 runs (210 to 219 atoms): 711 to 868 s each on 16 vCPUs (AMD EPYC, Intel Xeon).", "search for the precursor's reaction in the layer with the learned potential PET-MAD and D3(BJ), 3 runs (210 to 219 atoms): 3,110 to 4,270 s each on 16 vCPUs (AMD EPYC).", "r²SCAN+rVV10 relaxation of a molecule in the DFT code, with the learned potential PET-MAD choosing the steps, 2 runs (2 to 5 atoms): 15 to 22 s each on 8 vCPUs (AMD EPYC).", "r²SCAN+rVV10 single point of a molecule in the DFT code, with a search for lower electronic states, 4 runs (2 to 5 atoms): 16 to 63 s each on 8 vCPUs (AMD EPYC, Intel Xeon).", "r²SCAN+rVV10 relaxation, with the learned potential PET-MAD choosing the steps, 19 runs (205 to 219 atoms): 126 to 2,051 s each on 16 vCPUs (AMD EPYC, Intel Xeon).", "anneals by molecular dynamics, and relaxations with a learned potential, and not DFT, 6 runs (210 to 219 atoms): 179 to 196 s each on one shared H100.", "r²SCAN+rVV10 single point, with a search for lower electronic states, 12 runs (205 to 219 atoms): 1,543 to 8,765 s each on 16 vCPUs (AMD EPYC, Intel Xeon).", "r²SCAN+rVV10 relaxation, with the learned potential PET-MAD choosing the steps, 5 runs (210 to 219 atoms): 582 to 2,713 s each on 32 vCPUs (AMD EPYC, Intel Xeon).", "r²SCAN+rVV10 single point, with a search for lower electronic states, 9 runs (210 to 219 atoms): 334 to 1,039 s each on 32 vCPUs (AMD EPYC, Intel Xeon).", "r²SCAN+rVV10 search for a saddle in the DFT code, with the learned potential PET-MAD choosing the steps, 6 runs (210 to 219 atoms): 703 to 4,492 s each on 16 vCPUs (AMD EPYC, Intel Xeon).", "r²SCAN+rVV10 search for a saddle in the DFT code, with the learned potential PET-MAD choosing the steps, 3 runs (210 to 219 atoms): 1,110 to 4,170 s each on 32 vCPUs (AMD EPYC, Intel Xeon).", "r²SCAN+rVV10 held relaxation, with the learned potential PET-MAD choosing the steps (219 atoms): 594 s on 16 vCPUs (Intel Xeon).", "r²SCAN+rVV10 held relaxation, with the learned potential PET-MAD choosing the steps (219 atoms): 718 s on 32 vCPUs (AMD EPYC).", "rev-vdW-DF2 single point, with a search for lower electronic states, 2 runs (205 to 214 atoms): 604 to 894 s each on 16 vCPUs (Intel Xeon).", "optB88-vdW single point, with a search for lower electronic states, 2 runs (205 to 214 atoms): 380 to 1,495 s each on 16 vCPUs (AMD EPYC, Intel Xeon).", "r²SCAN+rVV10 single point, with a search for lower electronic states, 12 runs (205 to 219 atoms): 787 to 1,970 s each on 60 vCPUs (AMD EPYC, Intel Xeon).", "rev-vdW-DF2 single point of a molecule in the DFT code, with a search for lower electronic states, 2 runs (2 to 5 atoms): 15 to 16 s each on 8 vCPUs (AMD EPYC).", "optB88-vdW single point of a molecule in the DFT code, with a search for lower electronic states, 2 runs (2 to 5 atoms): 11 to 15 s each on 8 vCPUs (AMD EPYC).", "rev-vdW-DF2 single point, with a search for lower electronic states, 10 runs (210 to 219 atoms): 194 to 669 s each on 32 vCPUs (AMD EPYC, Intel Xeon).", "optB88-vdW single point, with a search for lower electronic states, 10 runs (210 to 219 atoms): 252 to 579 s each on 32 vCPUs (AMD EPYC, Intel Xeon)."]}